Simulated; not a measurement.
{"formula": "V2O3", "space_group": "C2/c", "property": "lattice thermal conductivity", "of": {"temperature_K": 300}, "method": {"name": "the phonons' Boltzmann equation with three-phonon, four-phonon and isotope scattering but none by spins, and wave-like tunnelling between branches, on forces from r²SCAN+U", "program": "The DFT code, phono3py 4.13 and FourPhonon 1.3, with our own scripts for the force constants", "known_error": "Our test against measurement left out runs that failed such a check."}, "notes": ["The forces are those of the antiferromagnetic state that was calculated, at 0 K. Heat that the spins carry is left out, and so is their scattering of phonons. That scattering would lower the lattice's part, above all where the spins are disordered. In our test at 300 K, MnF₂, MnO and MnTe, and NiO and Fe₂O₃ with a U, came out at 0.7 to 1.4 times their measured conductivities, but Cr₂O₃ at 3.4 times.", "Wavevectors q are in the reciprocal axes of the conventional cell.", "The remaining notes are on the crystal's structure and ground state.", "In our tests on oxides, the gap in r²SCAN with a U missed measured ones by 0.5 eV on average, and was about as often too wide as too narrow.", "r²SCAN+U can choose the wrong magnetic order, or give one to a crystal that really has none."], "caution": "Some of these results are doubtful; see the notes after them.", "values": {"conductivity_W_per_m_K": null}, "structure": {"cell": {"a": 8.631, "b": 5.074, "c": 5.545, "beta": 123.34}, "sites": [["V", "8f", 0.0955, 0.2469, 0.0482], ["O", "4e", 0, 0.0696, 0.25], ["O", "8f", 0.1527, 0.4, 0.7579]], "relaxed_in": "r²SCAN+U (U = 1 eV on V)", "starting_structure": "a measured one from the Crystallography Open Database"}, "ground_state": {"method": "r²SCAN+U", "program": "dft", "energy_above_hull_meV_per_atom": 0, "magnetic_order": "antiferromagnetic"}, "notes_on_the_results": {"notes": ["The conductivity isn't settled, since the fitted force constants miss the cubic forces by 26.5%, where the limit is 25%. That is a failure of the fit, which in a magnet or a metal can come of the electrons changing their state as the atoms move.", "The solution itself came to 22.2 W/(m K), as a mean over directions. That and the figures below may be far off, and count as no values. The force constants were fitted to the forces in 70 randomly displaced supercells, with Born charges found by perturbation theory with PBEsol+U, on the crystal as relaxed in that.", "By direction, the solution came to 23.4 W/(m K) along a, 20.4 along b and 23.2 along c, and its principal values are 20.4, 22.6 and 23.6. The lowest lies along b.", "The heat capacity is 3.05 MJ/(m³ K). In displacements as large as classical thermal motion's, the cubic forces are 16% of the harmonic ones. The strongest bonds set that figure, which says little of a loosely held atom. Over all the modes, most of which carry little heat, the phonons' widths are on average 0.9% of their frequencies. Four-phonon collisions make 3% of the scattering of those that carry the heat.", "Half of the heat is carried by phonons below 115 cm⁻¹, and nine tenths below 269, in a spectrum that reaches 687. Half is carried by free paths of over 47 nm, in modes that hold 1.5% of the heat capacity. Half is carried by phonons that are faster than 4.1 km/s, and half by those that live longer than 9.6 ps. These medians follow whichever modes still carry the heat, so more scattering can raise them.", "By frequency, in steps of 50 cm⁻¹ from zero, the shares of the heat are 16, 29, 21, 14, 7, 7 and 3%, with 3% above 350. By branch, counted from the lowest at each wavevector, the first 6 carry 27, 24, 26, 3, 2 and 3%, and the other 24 together 15%.", "These are the 8 modes with the largest shares of the heat on this mesh of 990 wavevectors, each with its number of equivalent wavevectors, its frequency, speed and lifetime, and their joint share: branch 3 at q = (0, 0, 1/9), ×2, 66 cm⁻¹, 8.1 km/s, 60 ps, 2.8%; branch 3 at q = (1/5, 0, −1/9), ×2, 74 cm⁻¹, 8.8 km/s, 38 ps, 2.2%; branch 3 at q = (0, 1/11, 0), ×2, 48 cm⁻¹, 8.0 km/s, 67 ps, 2.2%; branch 1 at q = (0, 1/11, 0), ×2, 24 cm⁻¹, 4.0 km/s, 220 ps, 1.8%; branch 3 at q = (1/5, 1/11, −1/9), ×4, 87 cm⁻¹, 8.4 km/s, 22 ps, 1.8%; branch 3 at q = (1/5, 1/11, 0), ×4, 90 cm⁻¹, 8.0 km/s, 22 ps, 1.6%; branch 2 at q = (1/5, 0, 0), ×2, 45 cm⁻¹, 4.7 km/s, 94 ps, 1.6%; branch 3 at q = (0, 1/11, 1/9), ×4, 82 cm⁻¹, 7.9 km/s, 18 ps, 1.3%. The modes nearest Γ also stand for the longer waves that the mesh misses, so their shares, and those of the lowest frequencies, depend on the mesh.", "It would be 3% higher without four-phonon scattering, the same with one isotope of each element, and the same by relaxation times. Tunnelling between modes gives 2% of it, or 0.33 W/(m K), which is left out of the shares of the heat above. Tunnelling isn't calculated again for any figure in grains, with one isotope or without four-phonon scattering. Our own correction for the longest sound waves, which phono3py's mesh samples poorly, gives 11% of the conductivity. In grains of 100 nm, whose walls scatter every phonon, it is 13.5 W/(m K), or 61% as much.", "A separate calculation of its harmonic spectrum, by frozen waves, found no imaginary mode at its own wavevectors.", "The remaining notes are on the crystal's structure and ground state.", "Against the structure on which the magnetic orders were first compared, the lowest one's relaxation strains the crystal by up to 2.5% and shifts atoms by up to 0.07 Å."]}, "run_times": {"this_property": ["Drawing of randomly displaced supercells: 3 s on 4 vCPUs (AMD EPYC).", "r²SCAN+U single point, 74 runs (spin-polarised): from 43 s (60 atoms, 12 k-points) to 4.5 min (100 atoms, 12 k-points) on 16 vCPUs, summing to 2.2 h.", "PBEsol+U single point, 4 runs (20 atoms, spin-polarised): from 8 s (36 k-points, light settings) to 15 s (48 k-points) on 4 vCPUs, summing to 48 s.", "PBEsol+U single point, 2 runs (20 atoms, spin-polarised): 12 s (256 k-points) and 12 s (200 k-points) on 16 vCPUs (AMD EPYC).", "PBEsol+U search for the lowest filling of the orbitals, 2 runs (20 atoms, 18 k-points, spin-polarised, light settings): 8 to 72 s each on 4 vCPUs (Intel Xeon).", "PBEsol+U relaxation (20 atoms, 96 k-points, spin-polarised, 9 steps): 16 s on 16 vCPUs (AMD EPYC).", "PBEsol+U single point with band energies, 2 runs (20 atoms, 200 k-points, spin-polarised): 13 s (bands at 33 k-points) and 17 s (bands at 194 k-points) on 16 vCPUs (AMD EPYC).", "PBEsol+U DFPT permittivity and Born charges with their ground state (20 atoms, 120 k-points, 640-point k-mesh for the field's response in a reduced basis, spin-polarised): 5.0 min on 32 vCPUs (AMD EPYC).", "phono3py and FourPhonon, phonon Boltzmann transport with three-phonon scattering and randomly sampled four-phonon processes, after a fit of force constants to given forces (10 atoms, 990 three-phonon q-points): 5.1 min on 16 vCPUs (AMD EPYC).", "Together these used 39 vCPU-hours."]}}